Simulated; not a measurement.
{"property": "core-level binding energies and their shifts (XPS)", "surface": "amorphous HfO₂ with 6.7 F per nm²", "species": "Ru(EtCp)2 (bis(ethylcyclopentadienyl)ruthenium), adsorbed whole. 1 of its C is bonded to 1 Hf of the surface.", "structure_from": "r²SCAN+rVV10 in our DFT code relaxed it, after a search with a learned potential. It's the lowest structure found in which the adsorbate stays whole, and its reactions, which may lead lower, weren't searched for. In that functional it lies at -1.44 eV from the clean slab and the free adsorbate.", "series": ["Core levels after adsorption of compounds of Ru on amorphous HfO₂ with 6.7 F per nm², changing the ligands"], "slab": "The slab was cut from a glass that the learned potential PET-MAD-S 1.6 quenched from the melt, and that r²SCAN+rVV10 relaxed to zero stress. Its lower part is held, and carries three split water molecules. That potential placed the water, and annealed the slab, and r²SCAN+rVV10 then chose among several forms. The top's F atoms took the places of the hydroxyls from four split water molecules. Here its cell has 55 O, 28 Hf, 8 F, 24 H, Ru and 14 C in all, on 1.19 nm², which makes 0.84 of the added species per nm². This is one patch of 1.2 nm² of one glass, whose sites differ from each other and from other patches'. The clean face is metastable, as a rearranged form of a slab of 97 atoms lies about 0.3 eV lower in r²SCAN+rVV10.", "definition": "A binding energy is the energy that takes one electron out of that atom's core shell, with the other electrons relaxed and the nuclei held, as in the main line of an X-ray photoelectron spectrum (XPS). It counts from the clean face's vacuum level, with the substrate's own lines held where they are on the clean face, as spectra are aligned in practice. A measured spectrum counts from the sample's Fermi level, and so lies several eV lower, so it's the distances between the lines here, the substrate's included, that compare with one. A shift is this line less the other, so that a positive one is a higher binding energy. Its initial-state part is the change in the depth of the shell's Kohn–Sham level without a hole, and its final-state part is the rest, which is negative where the hole is better screened. Satellites, multiplets and vibrations are left out.", "method": "Plane-wave PAW DFT in VASP 6.6.1, in r²SCAN, HSE06 and PBEsol, all on that one structure, with a cutoff of 450 eV, real-space projectors, Gaussian smearing of 0.05 eV, the Γ point, and the Coulomb kernel cut off across the vacuum. The PAW files are O, Hf_sv_GW, F, H, Ru and C. Each energy is the difference of two self-consistent total energies, with and without the hole (ΔSCF). The hole is spherical and has no spin, and the rest of the core is frozen. The runs have no spin. The electron leaves the slab. Our own classical correction turns the thin slab, with a hole in every cell, into a thick solid with one hole. It treats the hole as a charge in a layered dielectric (after Komsa and Pasquarello, Phys. Rev. Lett. 110, 095505, 2013), whose permittivity is the slab's own answer to a field in r²SCAN. With a hole the bands' fillings are held, with few or no empty bands, so VASP's warnings of too few bands and of their order are expected. The energy is minimised until a step gains under 3 meV, or for at most 16 steps (twice, if those still gain over 30), in PBEsol from the ground state's orbitals, and then in each other functional from the last one's. That aims at the state which grows out of the ground state, though where the hole pulls an empty level down, electrons can drift into it. Charges are Bader's, from critic2, and count the hole's own. They're only a rough guide to a shift, since a hole makes its atom's basin swell, and the border between two atoms of one element moves easily. So a species' gain of Bader electrons overstates what the hole draws from the slab, most of all where its atom is bonded to the surface. A bond here is a distance within about 0.4 Å of the sum of two covalent radii.", "scale": "The calculation gives only differences, so each functional is made to match one measured line of each element, which no shift depends on: Ru 3d5/2 at 280 eV from the Fermi level in ruthenium (as given by the X-Ray Data Booklet), with HSE06 made to match r²SCAN on RuCp2 gas instead; C 1s at 290.84 eV in CH4 gas (as given by Wang and Chong, 2025); Hf 4f7/2 at 14.2 eV from the Fermi level in hafnium (as given by the X-Ray Data Booklet), with HSE06 made to match r²SCAN on HfCl4 gas instead; O 1s at 539.9 eV in H2O gas (as given by Ozaki et al., 2016). ", "known_errors": "Our lab check was on OH, water and small molecules on oxides, half of them on TiO₂. r²SCAN missed 14 measured shifts between two lines of one element in one sample by 0.30 eV on average, or 11% of their mean size (HSE06 by 0.31 eV and PBEsol by 0.29 eV), and by 1.1 at most, and had the right sign in 14 of the 14 of 0.2 eV or more. It missed 4 distances between lines of unlike elements by 0.34 eV on average, or 0.16% (HSE06 by 0.26 eV and PBEsol by 0.53 eV), and by 0.5 at most. That met our own marks. It had no case like this one, with such a species on this sort of substrate, so these values' errors may be larger. A transition metal's own line in a compound is less sure: r²SCAN missed 6 measured shifts of Ti, Cr, Fe and Co between gases by 0.45 eV on average, or 18% (HSE06 by 0.30 eV). The scale of Ru and Hf is set in a metallic crystal, and carries over to other materials less well. On such scales r²SCAN's binding energies of gases were off from measurements by -0.1 to +0.1 eV for Sn, -1.2 to -0.3 eV for Ti, -1.1 to -0.3 eV for Cr, +0.3 to +0.4 eV for Fe and +0.2 to +0.9 eV for Co (at most 0.3%), and no other element was tested. A distance between such a line and another element's has that error too, and shifts between like compounds should be surer. On the molecules by which we chose the PAW files, r²SCAN's shifts differed on average from those of all-electron PySCF, whose whole core relaxes, by 0.34 eV for Ru (5%; 3 molecules; 0.07 eV in the final-state part alone), 0.05 eV for C (1%; 10 molecules; 0.03 eV in the final-state part alone), 0.04 eV for Hf (2%; 3 molecules; 0.25 eV in the final-state part alone) and 0.03 eV for O (2%; 8 molecules; 0.05 eV in the final-state part alone). In tests on a few insulators and semiconductors, a line moved by 0.03 eV on average and 0.16 at most with the holes twice as far apart, at the same coverage (21 holes, in PBEsol); by 0.03 eV on average and 0.10 at most with a thicker slab (9 holes, in PBEsol); by 0.01 eV on average and 0.08 at most with a finer k-mesh (15 holes, in PBEsol); by 0.03 eV on average and 0.13 at most with a cutoff of 600 eV and exact projectors (9 holes, in r²SCAN). Between our thin slabs of one compound, the distance of the substrate's own lines from each other varies by up to about 0.4 eV (0.7 in SrTiO₃). No shift of a surface species from a free molecule was checked against measurements, and such a one also has the error of the face's vacuum level. The lines are for this coverage, and include the field of the species in the other cells. In three PBEsol tests outside metals, a quarter of the coverage moved a line by 0.14 to 0.37 eV, or 14 to 27% of the species' change to the vacuum level. A line also depends on its structure: bonds 0.02 Å shorter moved one molecule's Hf 4f by 0.22 eV.", "substrate": {"about": "Its own lines are of a hole on one atom near the clean slab's middle, which is only 7 Å under its outermost atoms, moved by their initial-state shifts to the mean of that element's atoms there.", "binding_energy_eV": {"Hf 4f7/2": {"r²SCAN": 21.88, "HSE06": 21.89, "PBEsol": 21.55}, "O 1s": {"r²SCAN": 535.63, "HSE06": 535.63, "PBEsol": 535.78}}, "standard_deviation_of_those_atoms'_levels_in_r²SCAN_eV": {"Hf": 0.26, "O": 0.31}, "electronic_permittivity_in_the_slab's_middle_in_r²SCAN": 4.3, "change_of_the_vacuum_level_from_the_clean_face's_in_r²SCAN_eV": -0.71}, "lines": [{"line": "Ru 3d5/2", "atom": "Ru1", "which_is": "Ru in Ru(EtCp)2, bonded to 10 C", "atoms_like_it_with_itself": 1, "bond_lengths_ang": {"C": "2.14 to 2.21"}, "height_over_the_clean_face's_outermost_heavy_atom_ang": 0.8, "binding_energy_eV": {"r²SCAN": 285.7, "HSE06": 285.7, "PBEsol": 285.56}, "shifts": [{"from": "free Ru(EtCp)2's Ru bonded to 10 C", "eV": {"r²SCAN": 0.21, "HSE06": 0.22, "PBEsol": 0.14}, "initial-state_part_in_r²SCAN_eV": 1.16, "final-state_part_in_r²SCAN_eV": -0.95}], "in_r²SCAN": {"bader_charge_without_and_with_the_hole_e": [0.59, 0.36], "species'_gain_of_bader_electrons_with_the_hole": 0.09, "correction_for_the_hole's_images_already_included_eV": 3.07}}, {"line": "C 1s", "atom": "C2", "which_is": "C in Ru(EtCp)2, bonded to H, 2 C and Ru, and to Hf of the surface", "atoms_like_it_with_itself": 1, "bond_lengths_ang": {"H": [1.09], "C": [1.44, 1.44], "Ru": [2.15], "surface Hf": [2.87]}, "height_over_the_clean_face's_outermost_heavy_atom_ang": -0.9, "binding_energy_eV": {"r²SCAN": 290.15, "HSE06": 290.24, "PBEsol": 290.2}, "shifts": [{"from": "free Ru(EtCp)2's C bonded to H, 2 C and Ru (the one at 289.77 eV in r²SCAN, 1.43, 1.43 and 2.18 Å from its heavy neighbours)", "eV": {"r²SCAN": 0.37, "HSE06": 0.38, "PBEsol": 0.3}, "initial-state_part_in_r²SCAN_eV": 1.4, "final-state_part_in_r²SCAN_eV": -1.03}], "in_r²SCAN": {"bader_charge_without_and_with_the_hole_e": [-0.26, -1.25], "species'_gain_of_bader_electrons_with_the_hole": 0.09, "correction_for_the_hole's_images_already_included_eV": 2.97}}, {"line": "C 1s", "atom": "C3", "which_is": "C in Ru(EtCp)2, bonded to H, 2 C and Ru", "atoms_like_it_with_itself": 7, "bond_lengths_ang": {"H": [1.08], "C": [1.43, 1.43], "Ru": [2.19]}, "height_over_the_clean_face's_outermost_heavy_atom_ang": 2.9, "binding_energy_eV": {"r²SCAN": 290.07, "HSE06": 290.15, "PBEsol": 290.13}, "shifts": [{"from": "free Ru(EtCp)2's C bonded to H, 2 C and Ru (the mean of 7 such atoms, at 289.82 eV in r²SCAN, which lie from 289.76 to 289.88)", "eV": {"r²SCAN": 0.25, "HSE06": 0.24, "PBEsol": 0.17}, "initial-state_part_in_r²SCAN_eV": 1.08, "final-state_part_in_r²SCAN_eV": -0.83}], "in_r²SCAN": {"bader_charge_without_and_with_the_hole_e": [-0.16, -1.23], "species'_gain_of_bader_electrons_with_the_hole": 0.09, "range_of_the_like_atoms'_initial-state_shifts_from_this_one_eV": [-0.07, 0.23], "correction_for_the_hole's_images_already_included_eV": 3.17}}, {"line": "C 1s", "atom": "C4", "which_is": "C in Ru(EtCp)2, bonded to 3 C and Ru", "atoms_like_it_with_itself": 2, "bond_lengths_ang": {"C": [1.43, 1.44, 1.5], "Ru": [2.17]}, "height_over_the_clean_face's_outermost_heavy_atom_ang": 2.2, "binding_energy_eV": {"r²SCAN": 290.22, "HSE06": 290.32, "PBEsol": 290.32}, "shifts": [{"from": "free Ru(EtCp)2's C bonded to 3 C and Ru", "eV": {"r²SCAN": 0.27, "HSE06": 0.26, "PBEsol": 0.2}, "initial-state_part_in_r²SCAN_eV": 1.1, "final-state_part_in_r²SCAN_eV": -0.83}], "in_r²SCAN": {"bader_charge_without_and_with_the_hole_e": [-0.12, -1.16], "species'_gain_of_bader_electrons_with_the_hole": 0.08, "range_of_the_like_atoms'_initial-state_shifts_from_this_one_eV": [0.0, 0.13], "correction_for_the_hole's_images_already_included_eV": 3.13}}, {"line": "C 1s", "atom": "C5", "which_is": "C in Ru(EtCp)2, bonded to 2 H and 2 C", "atoms_like_it_with_itself": 2, "bond_lengths_ang": {"H": [1.1, 1.1], "C": [1.49, 1.52]}, "height_over_the_clean_face's_outermost_heavy_atom_ang": -0.2, "binding_energy_eV": {"r²SCAN": 290.22, "HSE06": 290.26, "PBEsol": 290.19}, "shifts": [{"from": "free Ru(EtCp)2's C bonded to 2 H and 2 C", "eV": {"r²SCAN": -0.21, "HSE06": -0.21, "PBEsol": -0.28}, "initial-state_part_in_r²SCAN_eV": 0.74, "final-state_part_in_r²SCAN_eV": -0.95}], "in_r²SCAN": {"bader_charge_without_and_with_the_hole_e": [0.1, -1.09], "species'_gain_of_bader_electrons_with_the_hole": 0.06, "range_of_the_like_atoms'_initial-state_shifts_from_this_one_eV": [0.0, 0.29], "correction_for_the_hole's_images_already_included_eV": 2.98}}, {"line": "C 1s", "atom": "C6", "which_is": "C in Ru(EtCp)2, bonded to 3 H and C", "atoms_like_it_with_itself": 1, "bond_lengths_ang": {"H": [1.09, 1.09, 1.09], "C": [1.52]}, "height_over_the_clean_face's_outermost_heavy_atom_ang": 0.7, "binding_energy_eV": {"r²SCAN": 290.02, "HSE06": 290.04, "PBEsol": 289.98}, "shifts": [{"from": "free Ru(EtCp)2's C bonded to 3 H and C", "eV": {"r²SCAN": -0.27, "HSE06": -0.27, "PBEsol": -0.33}, "initial-state_part_in_r²SCAN_eV": 0.59, "final-state_part_in_r²SCAN_eV": -0.86}], "in_r²SCAN": {"bader_charge_without_and_with_the_hole_e": [0.03, -1.09], "species'_gain_of_bader_electrons_with_the_hole": 0.06, "correction_for_the_hole's_images_already_included_eV": 3.05}}, {"line": "C 1s", "atom": "C7", "which_is": "C in Ru(EtCp)2, bonded to 3 H and C", "atoms_like_it_with_itself": 1, "bond_lengths_ang": {"H": [1.09, 1.09, 1.09], "C": [1.53]}, "height_over_the_clean_face's_outermost_heavy_atom_ang": 0.8, "binding_energy_eV": {"r²SCAN": 290.3, "HSE06": 290.31, "PBEsol": 290.23}, "shifts": [{"from": "free Ru(EtCp)2's C bonded to 3 H and C", "eV": {"r²SCAN": 0.03, "HSE06": 0.04, "PBEsol": -0.05}, "initial-state_part_in_r²SCAN_eV": 1.04, "final-state_part_in_r²SCAN_eV": -1.01}], "in_r²SCAN": {"bader_charge_without_and_with_the_hole_e": [0.0, -1.15], "species'_gain_of_bader_electrons_with_the_hole": 0.07, "correction_for_the_hole's_images_already_included_eV": 3.05}}, {"line": "Hf 4f7/2", "atom": "Hf8", "which_is": "surface Hf bonded to 5 O and F, and to C of the species", "atoms_like_it_with_itself": 1, "bond_lengths_ang": {"O": [1.95, 2.02, 2.1, 2.16, 2.51], "F": [2.09], "species C": [2.87]}, "height_over_the_clean_face's_outermost_heavy_atom_ang": -3.4, "doubt": "Its energy was slow to settle, probably as electrons drifted into a level that the hole pulls down. So every functional's value may include some or all of that transfer, and a measured line may be split, or lie higher. ", "binding_energy_eV": {"r²SCAN": 22.45, "HSE06": 22.52, "PBEsol": 22.08}, "shifts": [{"from": "the substrate's own line", "eV": {"r²SCAN": 0.57, "HSE06": 0.63, "PBEsol": 0.53}, "initial-state_part_in_r²SCAN_eV": 0.61, "final-state_part_in_r²SCAN_eV": -0.04}], "in_r²SCAN": {"bader_charge_without_and_with_the_hole_e": [2.62, 2.73], "correction_for_the_hole's_images_already_included_eV": 2.68}}], "agreement_of_the_functionals": {"shifts_whose_sign_they_agree_on": 7, "shifts_whose_sign_they_disagree_on": 0, "other_shifts_within_0.1_eV_of_zero_in_one_or_more": 1, "their_mean_span": "0.08 eV, or 29% of the shifts' mean size"}, "clean_face's_top_atoms'_binding_energies_in_r²SCAN_eV": ["Hf bonded to 5 O and F, 3.2 Å deep: 22.53", "Hf bonded to 6 O and F, 3.5 Å deep: 22.35", "Hf bonded to 5 F and O, 1.8 Å deep: 23.44", "Hf bonded to 3 O and 4 F, 2.7 Å deep: 22.87", "Hf bonded to 4 O and 2 F, 3.4 Å deep: 22.77"], "structure": {"about": "In Å, with z along the outward normal. The atoms with lines are numbered, and the rest of the species and the slab's nearest atoms follow.", "cell_ang": [[11.045, 0.0, 0.0], [-0.301, 10.819, 0.0], [0.0, 0.0, 26.0]], "atoms": ["Ru1 0.00 0.00 0.00", "C2 -0.15 -1.28 -1.73", "C3 0.52 0.29 2.11", "C4 -1.59 -0.43 1.42", "C5 2.07 -2.44 -1.00", "C6 3.23 -2.13 -0.05", "C7 -3.64 -0.87 -0.02", "Hf8 -1.20 -2.36 -4.17", "C 1.67 0.11 -1.44", "C 1.23 -1.25 -1.34", "C -0.57 0.06 -2.06", "C 0.57 0.91 -1.89", "H 2.65 0.47 -1.20", "H 1.43 -3.22 -0.57", "H 2.47 -2.85 -1.93", "H 3.91 -1.41 -0.50", "H 3.80 -3.04 0.15", "H 2.87 -1.72 0.89", "H -0.80 -2.14 -1.60", "H -1.54 0.39 -2.39", "H 0.58 1.98 -2.01", "C -1.50 0.99 1.22", "C -2.78 -1.31 1.17", "C -0.33 -0.85 1.97", "C -0.21 1.43 1.64", "H -2.28 1.61 0.81", "H -2.43 -2.33 1.01", "H -3.40 -1.33 2.07", "H -3.01 -0.83 -0.91", "H -4.07 0.12 0.13", "H -4.46 -1.58 -0.17", "H -0.08 -1.87 2.24", "H 1.53 0.29 2.49", "H 0.16 2.44 1.61", "O -2.01 -3.02 -5.83", "O -0.21 -0.87 -5.11", "F -2.72 -2.56 -2.75", "O 0.81 -2.97 -4.07", "O -2.59 -0.72 -4.39", "F -3.78 0.89 -2.64", "O -0.83 -4.83 -4.45", "F -2.22 2.92 -2.45", "F 4.93 -0.02 -2.50", "O -7.75 -4.87 -3.51", "F -4.73 2.61 -0.75", "O 0.48 4.15 -3.74", "O 2.91 2.38 -3.54", "Hf 1.29 2.46 -4.77", "Hf -4.37 -1.06 -3.46", "O -0.70 2.09 -4.66", "F -5.67 -2.65 -2.74", "O 3.57 -1.48 -4.34", "Hf 1.73 -1.59 -5.39", "Hf 3.95 0.64 -4.25", "Hf -1.62 0.54 -5.79", "Hf -1.32 -4.76 -6.63", "O -4.59 -2.51 -4.84", "Hf -6.48 -3.37 -4.64"]}, "run_times": ["the ground state of a slab in VASP, in PBEsol and then r²SCAN and then HSE06, with its answer to a field (130 atoms): 2,145 s on 16 vCPUs (Intel Xeon).", "a core hole of a slab in VASP, in PBEsol and then r²SCAN and then HSE06, 8 runs (130 atoms): 1,418 to 2,522 s each on 16 vCPUs (AMD EPYC, Intel Xeon)."]}